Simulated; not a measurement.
{"property": "core-level binding energies and their shifts (XPS)", "surface": "bare C54-TiSi₂(001)", "species": "ZnMe2 (dimethylzinc), adsorbed whole. Its Zn is bonded to 2 Si and 2 Ti of the surface; 2 of its C are each bonded to 1 Ti of the surface; 2 of its H are each bonded to 1 Ti of the surface.", "structure_from": "r²SCAN+rVV10 in our DFT code relaxed it, after a search with a learned potential. It's the lowest structure found in which the adsorbate stays whole, and its reactions, which may lead lower, weren't searched for. In that functional it lies at -2.04 eV from the clean slab and the free adsorbate.", "series": ["Core levels after adsorption of ZnMe2 on bare silicides and aluminides, changing the compound"], "slab": "The slab was cut from the bulk crystal, with 4 atomic layers. The lowest 2 are held at the bulk's places. Here its cell has 32 Ti, 64 Si, Zn, 2 C and 6 H in all, on 1.57 nm², which makes 0.64 of the added species per nm². This four-layer slab takes a slight (2×1) distortion, which is calculated and not a measured one. The clean face is metastable, as a rearranged form of a slab of 96 atoms lies about 1.1 eV lower in r²SCAN+rVV10.", "definition": "A binding energy is the energy that takes one electron out of that atom's core shell, with the other electrons relaxed and the nuclei held, as in the main line of an X-ray photoelectron spectrum (XPS). It counts from the Fermi level. For a shift from a gas, the clean face's work function is added. A shift is this line less the other, so that a positive one is a higher binding energy. Its initial-state part is the change in the depth of the shell's Kohn–Sham level without a hole, and its final-state part is the rest, which is negative where the hole is better screened. Satellites, multiplets and vibrations are left out.", "method": "Plane-wave PAW DFT in VASP 6.6.1, in r²SCAN, RPBE and PBEsol, all on that one structure, with a cutoff of 450 eV, real-space projectors, Gaussian smearing of 0.15 eV, a Γ-centred 3×3 mesh, and the Coulomb kernel cut off across the vacuum. The PAW files are Ti_sv, Si_GW, Zn, C and H. Each energy is the difference of two self-consistent total energies, with and without the hole (ΔSCF). The hole is spherical and has no spin, and the rest of the core is frozen. The runs have no spin. The electron goes to the Fermi level. Our own classical correction, for a charge and its mirror image with the calculated dipole, takes out the repulsion of the hole's periodic images. Charges are Bader's, from critic2, and count the hole's own. They're only a rough guide to a shift, since a hole makes its atom's basin swell, and the border between two atoms of one element moves easily. So a species' gain of Bader electrons overstates what the hole draws from the slab, most of all where its atom is bonded to the surface. A bond here is a distance within about 0.4 Å of the sum of two covalent radii.", "scale": "The calculation gives only differences, so each functional is made to match one measured line of each element, which no shift depends on: Zn 2p3/2 at 1021.8 eV from the Fermi level in zinc (as given by the X-Ray Data Booklet); C 1s at 290.84 eV in CH4 gas (as given by Wang and Chong, 2025); Ti 2p3/2 at 453.8 eV from the Fermi level in titanium (as given by the X-Ray Data Booklet); Si 2p3/2 at 107.1 eV in SiH4 gas (our estimate from the 107.3 eV that Ozaki et al., 2016 give for Si 2p, which we take for the doublet's centre).", "known_errors": "Our lab check was on faces of metals, clean and with atoms or small molecules. r²SCAN missed 19 measured shifts of the substrate's own top atoms by 0.07 eV on average, or 20% of their mean size (RPBE by 0.06 eV and PBEsol by 0.06 eV), and by 0.1 at most, and had the right sign in 15 of the 15 of 0.2 eV or more. It missed 34 binding energies by 0.20 eV on average, or 0.05% (RPBE by 0.26 eV and PBEsol by 0.27 eV), and by 0.7 at most. In a change of those from one species or surface to another it missed by 0.29 eV, or 23% of the changes' mean size. That met our own marks. It had no case like this one, with such a species on this sort of substrate, so these values' errors may be larger. The scale of Zn and Ti is set in a metallic crystal, and carries over to other materials less well. On such scales r²SCAN's binding energies of gases were off from measurements by -0.1 to +0.1 eV for Sn, -1.2 to -0.3 eV for Ti, -1.1 to -0.3 eV for Cr, +0.3 to +0.4 eV for Fe and +0.2 to +0.9 eV for Co (at most 0.3%), and no other element was tested. A distance between such a line and another element's has that error too, and shifts between like compounds should be surer. On the molecules by which we chose the PAW files, r²SCAN's shifts differed on average from those of all-electron PySCF, whose whole core relaxes, by 0.14 eV for Zn (6%; 3 molecules; 0.29 eV in the final-state part alone), 0.05 eV for C (1%; 10 molecules; 0.03 eV in the final-state part alone), 0.09 eV for Ti (3%; 3 molecules; 0.10 eV in the final-state part alone) and 0.18 eV for Si (7%; 6 molecules; 0.11 eV in the final-state part alone). In tests on Al, Cu or Ru, a line moved by 0.02 eV on average and 0.07 at most with the holes twice as far apart, at the same coverage (6 holes, in PBEsol); by 0.01 eV on average and 0.02 at most with a finer k-mesh (6 holes, in PBEsol); by 0.04 eV on average and 0.14 at most with a cutoff of 600 eV and exact projectors (6 holes, in r²SCAN). At the top of a tall species the holes' distance moved one by 0.11 eV. No thicker slab of a metal was tested. No shift of a surface species from a free molecule was checked against measurements, and such a one also has the error of the face's vacuum level. The lines are for this coverage, and include the field of the species in the other cells. In three PBEsol tests outside metals, a quarter of the coverage moved a line by 0.14 to 0.37 eV, or 14 to 27% of the species' change to the vacuum level. A line also depends on its structure: bonds 0.02 Å shorter moved one molecule's Hf 4f by 0.22 eV.", "substrate": {"about": "Its own lines are of a hole in a supercell of 108 atoms of the bulk crystal, at the slab's calculated lattice. The scales' crystals have lattices of their own, so even a pure metal's line can differ a little from the one that sets its scale.", "binding_energy_eV": {"Ti 2p3/2": {"r²SCAN": 453.35, "RPBE": 453.39, "PBEsol": 453.36}, "Si 2p3/2": {"r²SCAN": 98.97, "RPBE": 99.08, "PBEsol": 99.16}}, "clean_face's_work_function_eV": {"r²SCAN": 3.76, "RPBE": 3.66, "PBEsol": 3.84}, "work_function_with_the_species_in_r²SCAN_eV": 3.71}, "lines": [{"line": "Zn 2p3/2", "atom": "Zn1", "which_is": "Zn in ZnMe2, bonded to 2 C, and to 2 Si and 2 Ti of the surface", "atoms_like_it_with_itself": 1, "bond_lengths_ang": {"C": [2.03, 2.03], "surface Si": [2.43, 2.43], "surface Ti": [2.77, 2.77]}, "height_over_the_clean_face's_outermost_heavy_atom_ang": 1.7, "binding_energy_eV": {"r²SCAN": 1021.55, "RPBE": 1021.55, "PBEsol": 1021.58}, "shifts": [{"from": "free ZnMe2's Zn bonded to 2 C", "eV": {"r²SCAN": -3.38, "RPBE": -3.35, "PBEsol": -3.23}, "initial-state_part_in_r²SCAN_eV": 0.29, "final-state_part_in_r²SCAN_eV": -3.67}], "in_r²SCAN": {"bader_charge_without_and_with_the_hole_e": [0.47, 0.9], "species'_gain_of_bader_electrons_with_the_hole": 0.58, "correction_for_the_hole's_images_already_included_eV": -0.01}}, {"line": "C 1s", "atom": "C2", "which_is": "C in ZnMe2, bonded to 3 H and Zn, and to Ti of the surface", "atoms_like_it_with_itself": 2, "bond_lengths_ang": {"H": [1.09, 1.09, 1.11], "Zn": [2.03], "surface Ti": [2.55]}, "height_over_the_clean_face's_outermost_heavy_atom_ang": 2.6, "binding_energy_eV": {"r²SCAN": 283.94, "RPBE": 283.97, "PBEsol": 284.02}, "shifts": [{"from": "free ZnMe2's C bonded to 3 H and Zn", "eV": {"r²SCAN": -1.86, "RPBE": -1.92, "PBEsol": -1.82}, "initial-state_part_in_r²SCAN_eV": 0.72, "final-state_part_in_r²SCAN_eV": -2.58}], "in_r²SCAN": {"bader_charge_without_and_with_the_hole_e": [-0.44, -1.21], "species'_gain_of_bader_electrons_with_the_hole": 0.49, "correction_for_the_hole's_images_already_included_eV": -0.03}}, {"line": "Ti 2p3/2", "atom": "Ti3", "which_is": "surface Ti bonded to H and 8 Si, and to C and Zn of the species", "atoms_like_it_with_itself": 2, "bond_lengths_ang": {"H": [2.14], "Si": "2.57 to 3.04", "species C": [2.55], "species Zn": [2.77]}, "height_over_the_clean_face's_outermost_heavy_atom_ang": 0.1, "binding_energy_eV": {"r²SCAN": 454.09, "RPBE": 454.07, "PBEsol": 454.04}, "shifts": [{"from": "the substrate's own line", "eV": {"r²SCAN": 0.74, "RPBE": 0.67, "PBEsol": 0.68}, "initial-state_part_in_r²SCAN_eV": 1.13, "final-state_part_in_r²SCAN_eV": -0.39}], "in_r²SCAN": {"bader_charge_without_and_with_the_hole_e": [1.32, 0.92], "correction_for_the_hole's_images_already_included_eV": 0.0}}, {"line": "Si 2p3/2", "atom": "Si4", "which_is": "surface Si bonded to 4 Ti and 3 Si, and to Zn of the species", "atoms_like_it_with_itself": 2, "bond_lengths_ang": {"Ti": [2.5, 2.64, 2.74, 2.83], "Si": [2.53, 2.59, 2.59], "species Zn": [2.43]}, "height_over_the_clean_face's_outermost_heavy_atom_ang": 0.0, "binding_energy_eV": {"r²SCAN": 98.96, "RPBE": 99.06, "PBEsol": 99.17}, "shifts": [{"from": "the substrate's own line", "eV": {"r²SCAN": -0.01, "RPBE": -0.02, "PBEsol": 0.02}, "initial-state_part_in_r²SCAN_eV": 0.1, "final-state_part_in_r²SCAN_eV": -0.11}], "in_r²SCAN": {"bader_charge_without_and_with_the_hole_e": [-0.56, -1.1], "correction_for_the_hole's_images_already_included_eV": 0.0}}], "agreement_of_the_functionals": {"shifts_whose_sign_they_agree_on": 3, "shifts_whose_sign_they_disagree_on": 0, "other_shifts_within_0.1_eV_of_zero_in_one_or_more": 1, "their_mean_span": "0.09 eV, or 6% of the shifts' mean size"}, "clean_face's_top_atoms'_binding_energies_in_r²SCAN_eV": ["Si bonded to 2 Si and 4 Ti, 0.1 Å deep: 99.04", "Ti bonded to 8 Si, 0.1 Å deep: 453.74", "Ti bonded to 10 Si, 2.2 Å deep: 453.35", "Ti bonded to 10 Si, 2.1 Å deep: 453.68", "Si bonded to 2 Si and 5 Ti, 2.2 Å deep: 99.11"], "structure": {"about": "In Å, with z along the outward normal. The atoms with lines are numbered, and the rest of the species and the slab's nearest atoms follow.", "cell_ang": [[12.547, 0.0, 0.0], [-1.763, 12.492, 0.0], [0.0, 0.0, 20.0]], "atoms": ["Zn1 0.00 0.00 0.00", "C2 -0.51 -1.76 0.87", "Ti3 0.44 2.19 -1.64", "Si4 1.62 -0.38 -1.78", "C 0.51 1.76 0.87", "H 0.62 2.77 0.41", "H 1.45 1.61 1.40", "H -0.28 1.92 1.61", "H 0.28 -1.92 1.60", "H -1.45 -1.61 1.40", "H -0.62 -2.77 0.41", "Ti -0.44 -2.19 -1.64", "Si -1.62 0.38 -1.78", "Ti 1.80 -1.57 -3.96", "Si 2.38 -2.79 -1.78", "Si 0.93 1.00 -3.86", "Si 3.24 1.64 -1.83", "Si -0.33 4.70 -1.79", "Ti 4.22 -0.78 -1.84", "Si 0.01 3.58 -3.90", "Si -2.38 2.79 -1.78", "Si 2.20 4.65 -1.81", "Si 3.57 0.52 -3.95", "Si 0.33 -4.70 -1.79", "Ti -1.80 1.57 -3.96", "Si -2.20 -4.65 -1.81", "Ti 2.71 3.13 -3.87", "Si -0.93 -1.00 -3.86"]}, "run_times": ["the ground state of a slab in VASP, in PBEsol and then RPBE and then r²SCAN (105 atoms): 2,027 s on 16 vCPUs (Intel Xeon).", "a core hole of a slab in VASP, in PBEsol and then RPBE and then r²SCAN, 4 runs (105 atoms): 2,406 to 5,035 s each on 16 vCPUs (AMD EPYC, Intel Xeon)."]}